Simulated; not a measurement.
{"formula": "KNaNbOF5", "space_group": "Pna2_1", "property": "orbital make-up of the electronic states", "method": {"name": "r²SCAN, with Löwdin's projections of the states", "program": "our DFT code", "known_error": "In our tests on 61 crystals, our DFT code and VASP agreed within 0.05 eV on a centre and 1 point on a share nine times in ten, but another choice of orbitals often changes a share by 10 to 60% of itself, and typically moves a centre by 0.1 eV, or by 0.3 for an early metal's d and 0.7 for a metal's p."}, "notes": ["Our DFT code projects the states on free atoms' orbitals, made orthogonal by Löwdin's method, and our own script averages over energy, so counts and shares are approximate.", "A shell's centre is the mean energy of the middle 80% of its filled states, over all its element's atoms, and its marks are the means around their 10% and 90% points. Its count includes its share of the bonds, so a formally empty shell has one too.", "What a shell has below the lowest energy that is counted, as in the 2s bands of N, O and F, is left out, so its count can be short.", "Energies are from the valence-band top, and states are counted down to −12 eV, or −17 for K 3p. A shell may have gaps between its marks, so its centre is a mean and needn't be a level. Weight in a distant band can pull a mark far out, and the centre too.", "The shares of the highest filled and the lowest empty state are means over any states that are degenerate with them. Those within 0.3 eV can differ, since a flatter band nearby can outweigh that state.", "The rest of the states lies in shells that aren't named, such as most elements' outer s, or in no orbital, as between the atoms. Most metals' empty p shells aren't projected on, so their neighbours' counts and shares take in part of that weight.", "The remaining notes are on the crystal's structure and ground state.", "In a wide-gap oxide of Ti, V, Nb, Ta, Mo or W, the gap in r²SCAN is typically 0 to 15% below the measured edge of absorption, by our tests."], "structure": {"cell": {"a": 11.837, "b": 5.884, "c": 8.143}, "sites": [["K", "4a", 0.0402, 0.0331, 0], ["Na", "4a", 0.1374, 0.5508, 0.246], ["Nb", "4a", 0.1519, 0.5412, 0.7394], ["O", "4a", 0.2209, 0.902, 0.199], ["F", "4a", 0.003, 0.2842, 0.2762], ["F", "4a", 0.0467, 0.285, 0.705], ["F", "4a", 0.126, 0.647, 0.5152], ["F", "4a", 0.1396, 0.4641, 0.9727], ["F", "4a", 0.2116, 0.837, 0.8019]], "relaxed_in": "r²SCAN", "starting_structure": "a measured one from the Crystallography Open Database"}, "values": {"filled_shells": {"K 3p": {"electrons_per_atom": 6.0, "centre_eV": -9.58, "lower_mark_eV": -9.6, "upper_mark_eV": -9.5}, "Nb 4d": {"electrons_per_atom": 2.3, "centre_eV": -2.86, "lower_mark_eV": -4.0, "upper_mark_eV": -0.2}, "O 2p": {"electrons_per_atom": 4.7, "centre_eV": -0.31, "lower_mark_eV": -2.3, "upper_mark_eV": 0.0}, "F 2p": {"electrons_per_atom": 5.6, "centre_eV": -2.09, "lower_mark_eV": -3.6, "upper_mark_eV": -0.6}}, "shares_within_0.3_eV_of_the_valence_band_top_percent": {"O 2p": 63, "F 2p": 27, "Nb 4d": 7, "the rest": 3}, "shares_within_0.3_eV_of_the_conduction_band_bottom_percent": {"Nb 4d": 76, "F 2p": 19, "the rest": 5}, "shares_of_the_highest_filled_state_percent": {"O 2p": 58, "F 2p": 34, "Nb 4d": 5, "the rest": 4}, "shares_of_the_lowest_empty_state_percent": {"Nb 4d": 76, "F 2p": 19, "the rest": 5}}, "ground_state": {"method": "r²SCAN", "program": "our DFT code", "energy_above_hull_meV_per_atom": 4, "magnetic_order": "none"}, "notes_on_the_results": {"notes": ["The highest energy at which K 3p holds most of the states is −9.47 eV, and the next band begins 5.30 eV above that."]}, "run_times": {"this_property": ["Our DFT code, r²SCAN single point with density of states (36 atoms, 45 k-points, 350-point k-mesh for the density of states): 2.7 min on 16 vCPUs (AMD EPYC)."]}}